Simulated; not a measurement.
{"material": "Al₀.₆₈₇₅Ga₀.₃₁₂₅N/Al₀.₅₆₂₅Ga₀.₄₃₇₅N on AlN(0001)", "family": "junctions of wurtzite nitrides and oxides", "design": {"substrate": "AlN", "face": "0001", "first": "Al0.6875Ga0.3125N", "second": "Al0.5625Ga0.4375N"}, "junction": "Al₀.₆₈₇₅Ga₀.₃₁₂₅N/Al₀.₅₆₂₅Ga₀.₄₃₇₅N on AlN(0001)", "substrate": "AlN", "face": "0001", "method": "VASP. Each layer is strained to the substrate's lattice and relaxed in r²SCAN+rVV10. Its band edges are HSE06's, plus the shift that spin–orbit coupling gives the valence edge in r²SCAN. A superlattice of the two, relaxed in r²SCAN, lines them up. An alloy's conduction edge is the centre of its lowest unfolded valley.", "check_against_measurements": {"summary": "Against ten measured wurtzite junctions, all with GaN or ZnO as one side, changes in the barrier for holes were worse than predicting none. That comes from ScAlN on GaN, which missed a second-hand value (Jin et al., 2020, as quoted by Lonergan et al., 2026) by 0.79 eV. Our DFT code gives the same barrier within 0.01, and the cause is unchecked. Scandium was left out of these rules after that was seen. The other nine missed by 0.07 on average, where their measured barriers average only 0.11 and none is over 0.25, so they miss the bar too. Of four barriers for electrons, two came out at about half the measured value, and one at over twice it. Larger barriers are unchecked, and the gaps weren't scored.", "properties": {"barrier for electrons": {"bar": "missed, with only four measured junctions against the six needed, which were 0.18 eV off on barriers that average 0.33", "least_change_taken_as_resolved": "0.35 eV"}, "barrier for holes": {"bar": "missed, with an error in a change of 0.25 eV, or 0.09 without one junction with scandium, where predicting no change has 0.17 and the bar is half of that", "least_change_taken_as_resolved": "0.35 eV"}}, "failed": {"barrier for holes, counting one junction with scandium, which was then left out of the family": "an error in a change of 0.25 eV, against a bar of 0.09 and 0.17 for predicting no change"}}, "limits": "The atoms are at rest and the interfaces abrupt. Each layer is taken as coherent and uniform, whether or not it could be grown so. This method's gaps are mostly too small, by up to about 0.3 eV in cubic III–V compounds, 0.5 in cubic II–VI ones and 0.9 in ZnO, so it can close a narrow gap that is really open. On this polar face the layers' polarisation gives them fields. The barriers are the steps at the interfaces, without those. An alloy's small cell can split its top valence bands without any strain, which lifts its valence edge. The small cell also mixes the valleys, so the conduction edge can lie 0.3 eV above the cell's lowest level, and is then uncertain by about 0.1. The line-up is the mean over two cuts of the alloy's cell, of which the first is shown.", "definition": "A barrier is the step in energy that a carrier meets in passing from the first layer into the second, as the mean of the superlattice's two interfaces. For electrons it is the second layer's conduction edge less the first's, and for holes the first layer's valence edge less the second's.", "barriers_eV": {"HSE06": {"electrons": -0.189, "holes": -0.071}, "HSE06 with spin–orbit coupling": {"electrons": -0.189, "holes": -0.069}}, "alignment_as_calculated": "of type I, with both carriers in the second layer, though its smaller barrier is near enough to zero for the method's error to change the type", "fields_along_0001_in_the_superlattices_layers_MV_per_cm": [0.4, -1.2], "first_layer": {"material": "Al0.6875Ga0.3125N", "cell": "one special quasirandom structure of 32 atoms", "unstrained_a_by_Vegards_law_A": 3.127, "mean_strain_in_plane_percent": -0.8, "strain_along_growth_axis_percent": 0.57, "mean_tensile_stress_in_plane_GPa": -3.7, "mean_bond_lengths_A": {"Al–N": 1.884, "Ga–N": 1.934}, "band_gap_eV": {"HSE06": 4.799, "HSE06 with spin–orbit coupling": 4.797}, "HSE06_valleys_above_conduction_edge_eV": {"Γ": [0.0], "U": [1.1, 1.11, 1.1], "K": [1.39], "M": [1.96, 2.02, 1.96]}, "r2SCAN_splitting_of_top_two_valence_bands_by_strain_and_the_cells_low_symmetry_eV": 0.019, "structure_before_relaxing": {"cell_A": [[6.204, 0.0, 0.0], [-3.102, 5.373, 0.0], [0.0, 0.0, 10.121]], "symbols": ["Al", "N", "Al", "N", "Al", "N", "Ga", "N", "Al", "N", "Al", "N", "Al", "N", "Ga", "N", "Al", "N", "Ga", "N", "Al", "N", "Ga", "N", "Ga", "N", "Al", "N", "Al", "N", "Al", "N"], "positions_A": [[-0.0, 1.791, 1.265], [-0.0, 1.791, 3.163], [1.551, 0.895, 3.795], [1.551, 0.895, 0.633], [-0.0, 1.791, 6.325], [-0.0, 1.791, 8.223], [1.551, 0.895, 8.856], [1.551, 0.895, 5.693], [-1.551, 4.477, 1.265], [-1.551, 4.477, 3.163], [-0.0, 3.582, 3.795], [-0.0, 3.582, 0.633], [-1.551, 4.477, 6.325], [-1.551, 4.477, 8.223], [-0.0, 3.582, 8.856], [-0.0, 3.582, 5.693], [3.102, 1.791, 1.265], [3.102, 1.791, 3.163], [4.653, 0.895, 3.795], [4.653, 0.895, 0.633], [3.102, 1.791, 6.325], [3.102, 1.791, 8.223], [4.653, 0.895, 8.856], [4.653, 0.895, 5.693], [1.551, 4.477, 1.265], [1.551, 4.477, 3.163], [3.102, 3.582, 3.795], [3.102, 3.582, 0.633], [1.551, 4.477, 6.325], [1.551, 4.477, 8.223], [3.102, 3.582, 8.856], [3.102, 3.582, 5.693]]}, "structure_after_relaxing": {"cell_A": [[6.204, 0.0, 0.0], [-3.102, 5.373, 0.0], [0.0, 0.0, 10.129]], "symbols": ["Al", "N", "Al", "N", "Al", "N", "Ga", "N", "Al", "N", "Al", "N", "Al", "N", "Ga", "N", "Al", "N", "Ga", "N", "Al", "N", "Ga", "N", "Ga", "N", "Al", "N", "Al", "N", "Al", "N"], "positions_A": [[0.004, 1.792, 1.281], [0.033, 1.812, 3.172], [1.553, 0.895, 3.788], [1.551, 0.893, 0.696], [0.008, 1.793, 6.298], [0.006, 1.79, 8.177], [1.551, 0.892, 8.864], [1.554, 0.895, 5.687], [-1.556, 4.474, 1.279], [-1.554, 4.476, 3.183], [-0.007, 3.581, 3.801], [-0.036, 3.563, 0.673], [-1.554, 4.478, 6.296], [-1.586, 4.461, 8.188], [-0.005, 3.582, 8.852], [-0.002, 3.583, 5.697], [3.099, 1.799, 1.268], [3.068, 1.815, 3.16], [4.65, 0.903, 3.81], [4.655, 0.934, 0.679], [3.094, 1.796, 6.312], [3.096, 1.83, 8.2], [4.653, 0.898, 8.85], [4.65, 0.896, 5.758], [1.558, 4.471, 1.275], [1.553, 4.438, 3.221], [3.108, 3.579, 3.804], [3.141, 3.563, 0.614], [1.553, 4.468, 6.309], [1.584, 4.455, 8.205], [3.106, 3.581, 8.846], [3.104, 3.58, 5.693]]}}, "second_layer": {"material": "Al0.5625Ga0.4375N", "cell": "one special quasirandom structure of 32 atoms", "unstrained_a_by_Vegards_law_A": 3.137, "mean_strain_in_plane_percent": -1.12, "strain_along_growth_axis_percent": 0.74, "mean_tensile_stress_in_plane_GPa": -5.2, "mean_bond_lengths_A": {"Al–N": 1.882, "Ga–N": 1.933}, "band_gap_eV": {"HSE06": 4.539, "HSE06 with spin–orbit coupling": 4.539}, "HSE06_valleys_above_conduction_edge_eV": {"Γ": [0.0], "U": [1.28, 1.28, 1.27], "K": [1.61], "M": [2.23, 2.23, 2.22]}, "r2SCAN_splitting_of_top_two_valence_bands_by_strain_and_the_cells_low_symmetry_eV": 0.022, "structure_before_relaxing": {"cell_A": [[6.204, 0.0, 0.0], [-3.102, 5.373, 0.0], [0.0, 0.0, 10.192]], "symbols": ["Al", "N", "Al", "N", "Ga", "N", "Al", "N", "Ga", "N", "Al", "N", "Al", "N", "Ga", "N", "Al", "N", "Ga", "N", "Al", "N", "Ga", "N", "Ga", "N", "Al", "N", "Al", "N", "Ga", "N"], "positions_A": [[-0.0, 1.791, 1.274], [-0.0, 1.791, 3.185], [1.551, 0.895, 3.822], [1.551, 0.895, 0.637], [-0.0, 1.791, 6.37], [-0.0, 1.791, 8.281], [1.551, 0.895, 8.918], [1.551, 0.895, 5.733], [-1.551, 4.477, 1.274], [-1.551, 4.477, 3.185], [-0.0, 3.582, 3.822], [-0.0, 3.582, 0.637], [-1.551, 4.477, 6.37], [-1.551, 4.477, 8.281], [-0.0, 3.582, 8.918], [-0.0, 3.582, 5.733], [3.102, 1.791, 1.274], [3.102, 1.791, 3.185], [4.653, 0.895, 3.822], [4.653, 0.895, 0.637], [3.102, 1.791, 6.37], [3.102, 1.791, 8.281], [4.653, 0.895, 8.918], [4.653, 0.895, 5.733], [1.551, 4.477, 1.274], [1.551, 4.477, 3.185], [3.102, 3.582, 3.822], [3.102, 3.582, 0.637], [1.551, 4.477, 6.37], [1.551, 4.477, 8.281], [3.102, 3.582, 8.918], [3.102, 3.582, 5.733]]}, "structure_after_relaxing": {"cell_A": [[6.204, 0.0, 0.0], [-3.102, 5.373, 0.0], [0.0, 0.0, 10.199]], "symbols": ["Al", "N", "Al", "N", "Ga", "N", "Al", "N", "Ga", "N", "Al", "N", "Al", "N", "Ga", "N", "Al", "N", "Ga", "N", "Al", "N", "Ga", "N", "Ga", "N", "Al", "N", "Al", "N", "Ga", "N"], "positions_A": [[0.009, 1.787, 1.278], [0.037, 1.81, 3.177], [1.554, 0.9, 3.82], [1.554, 0.93, 0.623], [0.01, 1.79, 6.368], [0.034, 1.77, 8.307], [1.557, 0.893, 8.92], [1.587, 0.879, 5.705], [-1.553, 4.483, 1.301], [-1.553, 4.477, 3.256], [-0.002, 3.576, 3.831], [-0.002, 3.547, 0.659], [-1.551, 4.482, 6.342], [-1.552, 4.522, 8.24], [-0.004, 3.59, 8.915], [-0.002, 3.615, 5.72], [3.093, 1.789, 1.28], [3.064, 1.814, 3.172], [4.651, 0.905, 3.825], [4.651, 0.932, 0.688], [3.094, 1.792, 6.359], [3.064, 1.77, 8.247], [4.644, 0.895, 8.926], [4.62, 0.882, 5.769], [1.553, 4.473, 1.301], [1.554, 4.436, 3.245], [3.105, 3.573, 3.841], [3.105, 3.544, 0.649], [1.552, 4.471, 6.342], [1.55, 4.479, 8.228], [3.104, 3.581, 8.904], [3.105, 3.577, 5.741]]}}, "superlattice_before_relaxing": {"cell_A": [[6.204, 0.0, 0.0], [-3.102, 5.373, 0.0], [0.0, 0.0, 30.492]], "symbols": ["Al", "N", "Al", "N", "Al", "N", "Ga", "N", "Al", "N", "Al", "N", "Al", "N", "Ga", "N", "Al", "N", "Ga", "N", "Al", "N", "Ga", "N", "Ga", "N", "Al", "N", "Al", "N", "Al", "N", "Al", "N", "Al", "N", "Al", "N", "Al", "N", "Al", "N", "Ga", "N", "Ga", "N", "Al", "N", "Al", "N", "Al", "N", "Ga", "N", "Al", "N", "Ga", "N", "Al", "N", "Al", "N", "Ga", "N", "Al", "N", "Ga", "N", "Al", "N", "Ga", "N", "Ga", "N", "Al", "N", "Al", "N", "Ga", "N", "Al", "N", "Al", "N", "Ga", "N", "Al", "N", "Al", "N", "Ga", "N", "Ga", "N", "Al", "N"], "positions_A": [[0.004, 1.792, 1.281], [0.033, 1.812, 3.172], [1.553, 0.895, 3.788], [1.551, 0.893, 0.696], [0.008, 1.793, 6.298], [0.006, 1.79, 8.177], [1.551, 0.892, 8.864], [1.554, 0.895, 5.687], [-1.556, 4.474, 1.279], [-1.554, 4.476, 3.183], [-0.007, 3.581, 3.801], [-0.036, 3.563, 0.673], [-1.554, 4.478, 6.296], [-1.586, 4.461, 8.188], [-0.005, 3.582, 8.852], [-0.002, 3.583, 5.697], [3.099, 1.799, 1.268], [3.068, 1.815, 3.16], [4.65, 0.903, 3.81], [4.655, 0.934, 0.679], [3.094, 1.796, 6.312], [3.096, 1.83, 8.2], [4.653, 0.898, 8.85], [4.65, 0.896, 5.758], [1.558, 4.471, 1.275], [1.553, 4.438, 3.221], [3.108, 3.579, 3.804], [3.141, 3.563, 0.614], [1.553, 4.468, 6.309], [1.584, 4.455, 8.205], [3.106, 3.581, 8.846], [3.104, 3.58, 5.693], [0.004, 1.792, 11.411], [0.033, 1.812, 13.301], [1.553, 0.895, 13.918], [1.551, 0.893, 10.826], [-1.556, 4.474, 11.408], [-1.554, 4.476, 13.312], [-0.007, 3.581, 13.93], [-0.036, 3.563, 10.803], [3.099, 1.799, 11.397], [3.068, 1.815, 13.289], [4.65, 0.903, 13.939], [4.655, 0.934, 10.808], [1.558, 4.471, 11.405], [1.553, 4.438, 13.35], [3.108, 3.579, 13.933], [3.141, 3.563, 10.744], [0.009, 1.787, 16.472], [0.037, 1.81, 18.371], [1.554, 0.9, 19.014], [1.554, 0.93, 15.817], [0.01, 1.79, 21.562], [0.034, 1.77, 23.501], [1.557, 0.893, 24.114], [1.587, 0.879, 20.899], [-1.553, 4.483, 16.494], [-1.553, 4.477, 18.45], [-0.002, 3.576, 19.025], [-0.002, 3.547, 15.853], [-1.551, 4.482, 21.536], [-1.552, 4.522, 23.434], [-0.004, 3.59, 24.109], [-0.002, 3.615, 20.914], [3.093, 1.789, 16.474], [3.064, 1.814, 18.366], [4.651, 0.905, 19.019], [4.651, 0.932, 15.882], [3.094, 1.792, 21.552], [3.064, 1.77, 23.441], [4.644, 0.895, 24.12], [4.62, 0.882, 20.963], [1.553, 4.473, 16.495], [1.554, 4.436, 18.438], [3.105, 3.573, 19.035], [3.105, 3.544, 15.843], [1.552, 4.471, 21.536], [1.55, 4.479, 23.422], [3.104, 3.581, 24.097], [3.105, 3.577, 20.935], [0.009, 1.787, 26.67], [0.037, 1.81, 28.57], [1.554, 0.9, 29.212], [1.554, 0.93, 26.015], [-1.553, 4.483, 26.693], [-1.553, 4.477, 28.649], [-0.002, 3.576, 29.223], [-0.002, 3.547, 26.052], [3.093, 1.789, 26.672], [3.064, 1.814, 28.565], [4.651, 0.905, 29.217], [4.651, 0.932, 26.08], [1.553, 4.473, 26.694], [1.554, 4.436, 28.637], [3.105, 3.573, 29.234], [3.105, 3.544, 26.042]]}, "superlattice_after_relaxing": {"cell_A": [[6.204, 0.0, 0.0], [-3.102, 5.373, 0.0], [0.0, 0.0, 30.492]], "symbols": ["Al", "N", "Al", "N", "Al", "N", "Ga", "N", "Al", "N", "Al", "N", "Al", "N", "Ga", "N", "Al", "N", "Ga", "N", "Al", "N", "Ga", "N", "Ga", "N", "Al", "N", "Al", "N", "Al", "N", "Al", "N", "Al", "N", "Al", "N", "Al", "N", "Al", "N", "Ga", "N", "Ga", "N", "Al", "N", "Al", "N", "Al", "N", "Ga", "N", "Al", "N", "Ga", "N", "Al", "N", "Al", "N", "Ga", "N", "Al", "N", "Ga", "N", "Al", "N", "Ga", "N", "Ga", "N", "Al", "N", "Al", "N", "Ga", "N", "Al", "N", "Al", "N", "Ga", "N", "Al", "N", "Al", "N", "Ga", "N", "Ga", "N", "Al", "N"], "positions_A": [[0.009, 1.793, 1.27], [0.037, 1.812, 3.161], [1.552, 0.892, 3.786], [1.55, 0.895, 0.645], [0.007, 1.792, 6.295], [0.006, 1.791, 8.174], [1.552, 0.892, 8.863], [1.553, 0.893, 5.683], [-1.551, 4.476, 1.259], [-1.551, 4.476, 3.168], [-0.008, 3.58, 3.796], [-0.038, 3.555, 0.628], [-1.554, 4.477, 6.294], [-1.586, 4.46, 8.185], [-0.005, 3.583, 8.853], [-0.003, 3.582, 5.692], [3.092, 1.793, 1.269], [3.064, 1.811, 3.158], [4.651, 0.901, 3.799], [4.653, 0.936, 0.691], [3.095, 1.796, 6.305], [3.096, 1.83, 8.195], [4.652, 0.898, 8.848], [4.651, 0.896, 5.75], [1.55, 4.464, 1.267], [1.55, 4.435, 3.212], [3.109, 3.579, 3.792], [3.139, 3.556, 0.629], [1.554, 4.468, 6.303], [1.585, 4.454, 8.2], [3.106, 3.582, 8.844], [3.104, 3.579, 5.684], [0.004, 1.791, 11.411], [0.034, 1.81, 13.298], [1.552, 0.898, 13.925], [1.551, 0.893, 10.824], [-1.557, 4.476, 11.412], [-1.553, 4.479, 13.317], [-0.008, 3.578, 13.928], [-0.035, 3.564, 10.805], [3.1, 1.798, 11.398], [3.069, 1.814, 13.29], [4.652, 0.908, 13.952], [4.654, 0.935, 10.806], [1.559, 4.473, 11.411], [1.554, 4.442, 13.36], [3.111, 3.577, 13.932], [3.141, 3.564, 10.744], [0.011, 1.794, 16.48], [0.038, 1.814, 18.378], [1.554, 0.9, 19.013], [1.552, 0.933, 15.828], [0.009, 1.791, 21.564], [0.035, 1.771, 23.508], [1.558, 0.894, 24.117], [1.586, 0.88, 20.902], [-1.551, 4.477, 16.485], [-1.552, 4.476, 18.447], [-0.002, 3.579, 19.028], [-0.005, 3.541, 15.816], [-1.551, 4.483, 21.54], [-1.552, 4.522, 23.441], [-0.003, 3.59, 24.115], [-0.002, 3.618, 20.92], [3.092, 1.795, 16.479], [3.064, 1.817, 18.371], [4.65, 0.904, 19.016], [4.653, 0.935, 15.907], [3.094, 1.793, 21.552], [3.064, 1.771, 23.445], [4.644, 0.897, 24.125], [4.62, 0.882, 20.966], [1.552, 4.464, 16.483], [1.553, 4.434, 18.433], [3.104, 3.576, 19.036], [3.108, 3.541, 15.815], [1.552, 4.473, 21.541], [1.55, 4.48, 23.429], [3.104, 3.582, 24.104], [3.104, 3.579, 20.939], [0.01, 1.786, 26.675], [0.04, 1.808, 28.575], [1.55, 0.9, 29.232], [1.555, 0.932, 26.021], [-1.552, 4.487, 26.699], [-1.551, 4.481, 28.658], [-0.006, 3.572, 29.23], [-0.002, 3.548, 26.062], [3.093, 1.787, 26.682], [3.062, 1.809, 28.579], [4.654, 0.908, 29.232], [4.651, 0.933, 26.09], [1.552, 4.475, 26.705], [1.551, 4.438, 28.656], [3.107, 3.573, 29.233], [3.104, 3.544, 26.055]]}, "run_times": ["r²SCAN+rVV10 relaxation of a strained layer in VASP, 2 runs (32 atoms): 714 to 1,155 s each on 16 vCPUs (AMD EPYC).", "r²SCAN and HSE06 levels of a strained layer in VASP, 2 runs (32 atoms): 995 to 1,577 s each on 16 vCPUs (AMD EPYC, Intel Xeon).", "r²SCAN levels of a strained layer, without and with spin–orbit coupling, in VASP, 2 runs (32 atoms): 665 to 772 s each on 16 vCPUs (AMD EPYC, Intel Xeon).", "r²SCAN relaxation of the superlattice in VASP, 2 runs (96 atoms): 674 to 828 s each on 60 vCPUs (AMD EPYC, Intel Xeon)."]}